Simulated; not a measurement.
{"formula": "SrZrO3", "space_group": "Pnma", "property": "point defect", "of": {"defect": "Li on Sr's site"}, "method": {"name": "DD-RSH-CAM supercell at one k-point, with the atoms relaxed from where r²SCAN left them after a search in PBEsol, and corrected for its size, with r²SCAN's changes of energy in a larger supercell of 200 atoms", "program": "VASP 6.6.1, with our DFT code for the band gap and the permittivities, and pydefect 0.10.1 for the correction", "known_error": "Four deep acceptors' levels were 0.4 to 1.2 eV deeper than measured; those tests had no larger supercell and no relaxation in the hybrid."}, "notes": ["Charges from +3 to −1 were calculated, in a supercell of 80 atoms whose images lie 11.6 Å apart. There, at one mean-value k-point, away from Γ, VASP relaxed 37 defect structures with PBEsol, and then, with r²SCAN, the best at each charge that the defect held. A relaxation stops, often at its first step in the second functional, once it is predicted to gain under 4 meV more in the first or 8 meV in the second, and that gain is counted. One that runs out of steps may have up to 50 meV left. The size correction (after Kumagai and Oba) uses a static permittivity of 33 to 38 by axis.", "Only the nearest neighbours are listed, so longer bonds may be left out.", "The remaining notes are on the crystal's structure and ground state.", "The gap in r²SCAN is typically 20 to 30% too narrow, by our tests."], "caution": "Some of these results are doubtful; see the notes after them.", "values": {"host_band_gap_eV": 6.59, "stable_charges": null, "transition_levels": [{"charges": "+2/0", "above_valence_band_eV": null, "below_conduction_band_eV": null}, {"charges": "0/-1", "above_valence_band_eV": 1.75, "below_conduction_band_eV": 4.84}], "capture_of_a_carrier": {"charge_before": 0, "captures": "electron", "zero_phonon_line_eV": 4.84, "relaxation_energy_eV": 1.53, "mean_phonon_energy_meV": 53, "huang_rhys_factor": 29.1, "classical_barrier_to_nonradiative_capture_eV": 1.79, "emission_peak_if_radiative_eV": 3.31, "emission_width_at_300_K_eV": 0.76}}, "structure": {"cell": {"a": 5.839, "b": 8.209, "c": 5.794}, "sites": [["Sr", "4c", 0.0303, 0.25, 0.4933], ["Zr", "4a", 0, 0, 0], ["O", "4c", 0.4814, 0.25, 0.5744], ["O", "8d", 0.2147, 0.5393, 0.7145]], "relaxed_in": "r²SCAN", "starting_structure": "a measured one from the Crystallography Open Database"}, "ground_state": {"method": "r²SCAN", "program": "our DFT code", "energy_above_hull_meV_per_atom": 0, "magnetic_order": "none"}, "notes_on_the_results": {"notes": ["VASP then relaxed the perfect cell and four of the defect's structures in DD-RSH-CAM, on the same lattice. The perfect cell's atoms moved by up to 0.03 Å, which gained 0.08 eV, and the defect's structures were given the same moves beforehand. The valence-band top is the perfect cell's highest level, moved by r²SCAN's step from its k-point to the true top. The gap of 6.59 eV is DD-RSH-CAM's by our DFT code on r²SCAN's structure, less the 0.01 eV by which relaxing narrowed it at the cell's k-point. DD-RSH-CAM's share of exact exchange falls from 100% at short range to 24% at long range, which is the inverse of the crystal's electronic permittivity, and is half way between at 0.3 Å. Where a band edge is made of d levels whose shell isn't full, DD-RSH-CAM's gap can be far too wide: by 1 to 3 eV in the monoxides from MnO to NiO (Liu et al., 2020, J. Phys.: Condens. Matter 32, 015502). In our tests it is 0.7 eV too wide in TiO₂, whose shell is empty, and in LiCoO₂, whose cobalt has no moment, it is 6.5 eV where HSE06 gives 4.2.", "At a charge of +1 it was run only without spin, between two states that have spin. So a lower state there may have been missed, and the level that skips it isn't settled.", "With r²SCAN, VASP also relaxed the states that are stable or nearly so in a larger supercell, of 200 atoms whose images lie 15.4 Å apart, and corrected them likewise. That changed their energies by +0.02 eV at +1, +0.01 eV at 0 and +0.01 eV at −1. DD-RSH-CAM wasn't run in that cell, and its energies at those charges are given the same changes.", "As the Fermi level rises through the gap, the defect's charge seems to go from +2 to 0, then −1. (+2/0) isn't settled, and came out 1.63 eV above the valence-band top and 4.96 eV below the conduction-band bottom. It takes more than one electron at once, but there the charge +1 lies 0.07 eV higher, so near that a negative U isn't shown. (0/−1) lies 1.75 eV above the valence-band top and 4.84 eV below the conduction-band bottom.", "Counting from the valence-band top, the study from r²SCAN's energies, in HSE06's gap of 5.3 eV, has (+1/0) unsettled at 0.64 eV; (0/−1) at 0.85 eV. That puts (0/−1) 4.46 eV below HSE06's conduction-band bottom. That study's energy at a charge of 0 isn't plain r²SCAN's, whose self-interaction tends to spread a carrier. The trapped hole's energy is taken from its orbital, as calculated in the same structure without that carrier.", "At a charge of −1, it has 3 O at 1.92 to 2.06 Å, where Sr had 8 O at 2.54 to 2.90 Å (of which 6 O are now 3.04 to 4.07 Å away), and lies 1.2 Å off the site. At a charge of 0, with one unpaired electron and 81% of the atoms' spin on one O, it has 3 O at 1.93 to 2.05 Å, where Sr had 8 O at 2.54 to 2.90 Å (of which 6 O are now 3.04 to 4.02 Å away), and lies 1.2 Å off the site. At a charge of +2, with one unpaired electron and 95% of the atoms' spin on two O, it has 4 O at 1.93 to 2.41 Å, where Sr had 8 O at 2.54 to 2.90 Å (of which 5 O are now 3.22 to 3.96 Å away), and lies 1.1 Å off the site, and one O atom has moved 1.6 Å off its site, and two O have formed a bond of 1.31 Å.", "The defect's own relaxation in DD-RSH-CAM gained 0.79 eV at +2, 0.05 eV at +1, 0.09 eV at 0 and 0.05 eV at −1. With self-interaction taken out, the study in r²SCAN traps a hole 0.85 eV from the valence-band top, at a charge of 0. Methods can differ by half an eV or more on such a carrier, even on one structure.", "At a charge of 0 the defect can capture an electron from the conduction-band bottom, which frees 4.84 eV. The atoms then move, by 3.4 amu^½ Å in mass-weighted distance, and give 1.53 eV to phonons, so the emission peaks at 3.31 eV. Of that relaxation, 0.39 eV is the correction for the cell's size, mostly for the ions' polarisation beyond it. The motion and its forces are only those within the cell. By the forces that set off that motion, the phonons' mean energy is 53 meV, and so the Huang–Rhys factor is 29. That makes the band 0.67 eV wide at half its height in the cold, and 0.76 eV at 300 K. The two states' parabolas cross 1.8 eV up, which is the classical barrier to capture without light. Any error in DD-RSH-CAM's gap passes into these energies. Stiff modes rule the phonons' mean energy, so the Huang–Rhys factor is a lower bound. This hybrid's light wasn't checked against measurement."]}, "run_times": {"this_property": ["Our DFT code, r²SCAN DFPT permittivity and Born charges with their ground state (20 atoms, 36 k-points, further k-points of its own for the field's response): 1.8 min on 4 vCPUs (Intel Xeon).", "Our DFT code, RPA@r²SCAN dielectric matrix at one q-point with its ground state (20 atoms, 2 k-points, 1,159 empty bands, 150 eV screening cutoff): 16 s on 16 vCPUs (AMD EPYC).", "Our DFT code, DD-RSH-CAM single point (20 atoms, 24 k-points): 35 s on 16 vCPUs (AMD EPYC).", "Our DFT code, DD-RSH-CAM's screened stand-in single point with band energies (20 atoms, 24 k-points, bands at 7 k-points): 96 s on 16 vCPUs (AMD EPYC).", "Our DFT code, r²SCAN single point (20 atoms, 36 k-points): 6 s on 4 vCPUs (Intel Xeon 6975P-C).", "Our DFT code, HSE06 single point with band energies (20 atoms, 24 k-points, bands at 7 k-points): 3.4 min on 16 vCPUs (Intel Xeon).", "Our DFT code, r²SCAN single point with band energies (20 atoms, 64 k-points, bands at 4 k-points): 8 s on 4 vCPUs (AMD EPYC 9R45).", "Our DFT code, r²SCAN DFPT Γ-point phonons, permittivity and Born charges with their ground state (20 atoms, 36 k-points, further k-points of its own for the field's response): 36 s on 16 vCPUs (Intel Xeon).", "pydefect, finite-size charge corrections, 59 runs: 2 to 3 s each on 4 vCPUs, summing to 2.4 min.", "Its runs, timed or not, include those on the perfect crystal, and the semilocal search for the defect's structures."]}}